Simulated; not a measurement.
{"formula": "Rb2SeI4", "space_group": "I4/mmm", "property": "Bader charges", "method": {"name": "r²SCAN+rVV10, with Bader's analysis of the density", "program": "our DFT code", "known_error": "In our tests on over 100 crystals, our DFT code's and VASP's mean charges of an element differed by 0.01 e in the median, and by about 0.3 e at most, in perchlorates, where our DFT code's match a calculation with all the electrons."}, "notes": ["A Bader charge is not an oxidation state: in a salt it's usually smaller, and in an alloy it also counts how the atoms share the space.", "Our own script averages the atoms' charges, and gives any maximum of the density on a bond between two like atoms of a non-metal or metalloid to those atoms.", "The values leave out spin–orbit coupling.", "The remaining notes are on the crystal's structure and ground state.", "The gap of a halide in r²SCAN+rVV10 is typically 25 to 35% too narrow, by our tests."], "structure": {"cell": {"a": 8.162, "c": 9.408}, "sites": [["Rb", "4d", 0, 0.5, 0.25], ["Se", "2a", 0, 0, 0], ["I", "8h", 0.2448, 0.2448, 0]], "relaxed_in": "r²SCAN+rVV10", "starting_structure": "a calculated one from the Alexandria database"}, "values": {"mean_charges_e": {"Rb": 0.83, "Se": 0.08, "I": -0.44}, "mean_basin_volumes_Å3": {"Rb": 29.3, "Se": 30.7, "I": 51.1}}, "ground_state": {"method": "r²SCAN+rVV10", "program": "our DFT code", "energy_above_hull_meV_per_atom": 44, "magnetic_order": "none"}, "notes_on_the_results": {"notes": ["The basins leave out 6% of the cell, where the density is under 0.001 electrons per bohr³."]}, "run_times": {"this_property": ["Our DFT code, r²SCAN+rVV10 single point with Bader charges (7 atoms, 5×5×5 k-mesh): 28 s on 4 vCPUs (Intel Xeon)."]}}